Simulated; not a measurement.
{"formula": "Bi3TiO7", "space_group": "C222_1", "property": "surface energy and work function", "of": {"face": "(0 0 1)", "terminations": ["Bi2O3, with 2 O at 1.57 Å beneath it as cut", "2 O, with BiTi at 0.31 Å beneath it as cut"]}, "method": {"name": "r²SCAN on a slab", "program": "dft", "known_error": "In our r²SCAN tests, work functions were 0.2 eV too low on average and up to 0.7 (37 faces of 16 crystals), and five elements' mean surface energies within 21% of measurement; compounds' are untested."}, "notes": ["The surface stress is rough: in our test on one face of a metal, it went from 0.8 to 1.9 N/m with the mesh and the thickness.", "The cut breaks 14.6 Bi–O (2.22 to 2.56 Å) and 2.4 Ti–O (1.98 Å) bonds per nm², for the two new faces together.", "The slab's two sides differ, so its energy and stress are their means, and any pair of numbers is in the order of the terminations.", "The slab is bare and stoichiometric. A learned potential (PET-OMat) chose its cut and starting positions, from which r²SCAN relaxed it, with its middle held. A reconstruction may have been missed, and no other thickness was tried.", "The values leave out spin–orbit coupling.", "The remaining notes are on the crystal's structure and ground state.", "Without a U, r²SCAN can turn an insulating oxide or halide with moments into a metal.", "r²SCAN can give a metal moments that are too large, or that the real one lacks, and can choose the wrong order."], "caution": "Some of these results are doubtful; see the notes after them.", "structure": {"cell": {"a": 7.759, "b": 10.573, "c": 7.514}, "sites": [["Bi", "4a", 0.0512, 0, 0], ["Bi", "8c", 0.2344, 0.2649, 0.7602], ["Ti", "4a", 0.5126, 0, 0], ["O", "4b", 0, 0.1411, 0.25], ["O", "4b", 0, 0.5575, 0.25], ["O", "4b", 0, 0.8559, 0.25], ["O", "8c", 0.17, 0.3685, 0.0464], ["O", "8c", 0.2055, 0.3813, 0.4634]], "relaxed_in": "r²SCAN", "starting_structure": "a calculated one from the Alexandria database", "slab": {"atoms": 44, "thickness_A": 15.0, "surface_cell": {"a": 6.56, "b": 6.56, "gamma": 107.5}}}, "values": {"mean_surface_energy_J_per_m2": 0.46, "work_function_eV": [4.39, 5.23], "mean_tensile_surface_stress_averaged_over_directions_N_per_m": 0.0, "outer_atoms_move_out_from_slab_middle_A": [{"Bi": {"least": -0.27, "greatest": -0.12}, "O": {"least": -0.37, "greatest": -0.1}}, {"O": {"least": -0.27, "greatest": -0.05}}]}, "ground_state": {"method": "r²SCAN", "program": "dft", "energy_above_hull_meV_per_atom": 68, "magnetic_order": "ferromagnetic", "kind_of_order_is_decided_in_this_method": false}, "notes_on_the_results": {"notes": ["Relaxed in a learned potential, the crystal itself gains a little by distorting, which may have lowered this surface energy by up to 0.04 J/m².", "The slab loses the crystal's weak moments, of up to 0.08 μB, so its energy is counted from the crystal without them. A run can lose moments even where they would lower its energy, so a slab with moments may be lower.", "The remaining notes are on the crystal's structure and ground state.", "The magnetic order is undecided, since the lowest states are too close to rank with confidence.", "The ground state's Fermi level lies about 0.4 eV below a gap of about 2.1 eV, with 2 holes between them for every 22 atoms."]}, "run_times": {"this_property": ["The learned potential PET-OMat, first guess at the structure, which DFT may not use (22 atoms): 8 s on 4 vCPUs (Intel Xeon).", "The learned potential PET-OMat, screening and relaxations of candidate slabs, 4 runs: from 97 s (at most 96 atoms, 1 face) to 7.6 min (at most 96 atoms, 13 faces) on 16 vCPUs (AMD EPYC), summing to 18 min.", "r²SCAN relaxation in a fixed cell, 6 runs (spin-polarised, cell with vacuum): from 6.1 min (66 atoms, 24 k-points, 9 steps) to 34 min (88 atoms, 15 k-points, 27 steps) on 16 vCPUs (AMD EPYC), summing to 70 min.", "r²SCAN single point, 14 runs: from 39 s (22 atoms, 9×9×9 k-mesh) to 15 min (88 atoms, 40 k-points, spin-polarised, cell with vacuum) on 16 vCPUs (AMD EPYC), summing to 75 min.", "Together these used 44 vCPU-hours.", "These runs were for 5 cuts of its faces together."]}}